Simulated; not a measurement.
{"formula": "VPd12", "space_group": "Im-3", "property": "relaxed structure and formation energy", "method": {"name": "r²SCAN", "program": "dft", "known_error": "On alloys and other crystals with few anions or none in our tests, it missed measured formation enthalpies by 0.05 eV per atom and volumes by 1.5% on average. Its competing phases and elements may have used any of our builds. Put on one zero, their energies agreed within 0.13 meV per atom in nine of ten, but about one magnetic run in fifty ended in another state."}, "notes": ["A learned potential took the relaxation's first steps, and DFT finished it. No distortion of lower symmetry was looked for, except any that an order of spins or orbitals brings, so the crystal may be unstable against one.", "The hull is built from a list of measured and predicted phases of these elements, in the same method. Most of those were relaxed by a learned potential and then loosely by DFT, which in a few left the potential's cell as it was.", "In our tests the cohesive energies of 22 transition metals missed by 0.4 eV per atom on average, and a compound carries its elements' errors in proportion.", "The states at the Fermi level are averaged over about 0.1 eV.", "The formation energy is relative to bcc V and fcc Pd (ferromagnetic in r²SCAN, unlike the real metal; the moments lower that metal by about 10 meV per Pd atom).", "Our list of phases has no other structure of this formula, so none was compared."], "values": {"formation_energy_eV_per_atom": -0.044, "energy_above_hull_meV_per_atom": 77, "cohesive_energy_eV_per_atom": 4.19, "band_gap_eV": 0.0, "states_at_fermi_level_per_eV_per_atom": 1.18, "unenhanced_sommerfeld_coefficient_mJ_per_K2_per_mol_of_atoms": 2.78, "density_g_per_cm3": 11.16, "volume_Å3_per_atom": 15.2, "magnetic_order": "none", "dimensions_of_bonding": 3, "is_polar": false, "nearest_neighbours_Å": {"V–Pd": 2.62}, "neighbours": {"V": "12 Pd at 2.62 Å [icosahedron]", "Pd": "1 V at 2.62 Å and 10 Pd at 2.68 to 2.84 Å"}, "lowest_mixture_of_other_formulas": [{"formula": "VPd17", "space_group": "C2/m", "share_of_atoms": 0.615, "formation_energy_eV_per_atom": -0.088, "structure_is_from": "our own calculations"}, {"formula": "VPd8", "space_group": "I4/mmm", "share_of_atoms": 0.385, "formation_energy_eV_per_atom": -0.173, "structure_is_by_analogy": true}], "energy_above_that_mixture_meV_per_atom": 77}, "structure": {"cell": {"a": 7.338}, "sites": [["V", "2a", 0, 0, 0], ["Pd", "24g", 0, 0.1828, 0.3067]], "relaxed_in": "r²SCAN", "before_relaxation": {"source": "a calculated one from the Alexandria database", "space_group": "Im-3", "cell": {"a": 7.407}, "sites": [["V", "2a", 0, 0, 0], ["Pd", "24g", 0, 0.1825, 0.3071]]}}, "notes_on_the_results": {"notes": ["No lower state came from starting with parallel or opposed spins. The first, coarse run had moments, which died in the relaxation."]}, "run_times": {"relaxation_and_ground_state": ["The learned potential PET-OMat, first guess at the structure, which DFT may not use (13 atoms): 14 s on 4 vCPUs (AMD EPYC).", "r²SCAN single point, 7 runs (13 atoms): from 15 s (6×6×6 k-mesh, light settings) to 44 s (6×6×6 k-mesh, spin-polarised, light settings) on 4 vCPUs (Intel Xeon), summing to 3.3 min.", "r²SCAN single point, 11 runs (spin-polarised, light settings): from 17 s (26 atoms, 108 k-points) to 50 s (13 atoms, 6×6×6 k-mesh) on 16 vCPUs (Intel Xeon), summing to 5.2 min.", "r²SCAN relaxation, 2 runs (13 atoms, 6×6×6 k-mesh, spin-polarised, 6 steps): 32 to 37 s each on 16 vCPUs (Intel Xeon).", "r²SCAN single point with band energies (13 atoms, 6×6×6 k-mesh, bands at 90 k-points): 16 s on 16 vCPUs (Intel Xeon).", "Together these used 2.0 vCPU-hours."]}}